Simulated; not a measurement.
{"formula": "LaBi7Ti6O24", "space_group": "P1", "property": "refractive index and optical absorption", "method": {"name": "r²SCAN by independent particles, moved to HSE06's gap, without excitons, local fields, phonons or spin–orbit coupling", "program": "dft", "known_error": "In our tests on 54 crystals with direct gaps over 1.2 eV, it missed the refractive index measured below the gap by 3% on average, while Abbe numbers were about a quarter too high, and absorption near the edge was often only half the measured."}, "notes": ["If p, d or f levels of Bi form a band edge, spin–orbit coupling mixes them, which can brighten a weak or forbidden transition, though not one that parity forbids, and can shrink the spread between polarisations. r²SCAN misplaces the f levels of La, so the transitions from or to them are unreliable.", "The onsets share the error of HSE06's gap. In our tests on 25 oxides of early transition metals to which it gave 2 to 4 eV, HSE06 missed the measured gap, mostly an edge of absorption, by 0.4 eV on average, and was usually too wide.", "The remaining notes are on the crystal's structure and ground state.", "With spin–orbit coupling a gap in r²SCAN is usually too narrow, so it needn't be nearer the real one than the gap without."], "caution": "Some of these results are doubtful; see the notes after them.", "structure": {"cell": {"a": 5.417, "b": 5.445, "c": 16.851, "alpha": 99.24, "beta": 89.93, "gamma": 90.15}, "sites": [["La", "1a", 0.0083, 0.0007, -0.0017], ["Bi", "1a", 0.0077, 0.8349, 0.7378], ["Bi", "1a", 0.025, 0.094, 0.2939], ["Bi", "1a", 0.4793, 0.5922, 0.2934], ["Bi", "1a", 0.5151, 0.4796, 0.0092], ["Bi", "1a", 0.4967, 0.3342, 0.7378], ["Bi", "1a", 0.5237, 0.1736, 0.4474], ["Bi", "1a", 0.9812, 0.6749, 0.447], ["Ti", "1a", 0.0063, 0.587, 0.1283], ["Ti", "1a", -0.0011, 0.3226, 0.6149], ["Ti", "1a", 0.501, 0.9481, 0.8731], ["Ti", "1a", 0.5021, 0.822, 0.6148], ["Ti", "1a", 0.503, 0.0757, 0.1291], ["Ti", "1a", 0.996, 0.4497, 0.8741], ["O", "1a", 0.0608, 0.4408, 0.7574], ["O", "1a", 0.0596, 0.6429, 0.2334], ["O", "1a", 0.2132, 0.6294, 0.6267], ["O", "1a", 0.2099, 0.2, 0.889], ["O", "1a", 0.2328, 0.3116, 0.0946], ["O", "1a", 0.2757, 0.7113, 0.8923], ["O", "1a", 0.2417, 0.4102, 0.3717], ["O", "1a", 0.2707, 0.8109, 0.0952], ["O", "1a", 0.2614, 0.9097, 0.3716], ["O", "1a", 0.2833, 0.128, 0.6276], ["O", "1a", 0.4359, 0.9337, 0.757], ["O", "1a", 0.4457, 0.1456, 0.2342], ["O", "1a", 0.5546, 0.7784, 0.5108], ["O", "1a", 0.5571, 0.0591, 0.9888], ["O", "1a", 0.7192, 0.37, 0.1164], ["O", "1a", 0.7323, 0.59, 0.65], ["O", "1a", 0.7064, 0.2611, 0.8577], ["O", "1a", 0.7912, 0.7663, 0.8622], ["O", "1a", 0.7417, 0.4103, 0.3713], ["O", "1a", 0.7624, 0.9103, 0.3715], ["O", "1a", 0.7641, 0.0916, 0.6506], ["O", "1a", 0.78, 0.8678, 0.1191], ["O", "1a", 0.9341, 0.5312, 0.9893], ["O", "1a", 0.9466, 0.2756, 0.5108]], "relaxed_in": "r²SCAN", "starting_structure": "a calculated one from the Materials Project"}, "values": {"refractive_index_at_long_wavelengths": 2.34, "electronic_permittivity": 5.49, "refractive_index_at_589_nm": 2.42, "refractive_index_at_589_nm_by_polarisation": {"at 43° from b": 2.4, "at 34° from c": 2.41, "at 5° from a": 2.46}, "birefringence_at_long_wavelengths": 0.05, "birefringence_at_589_nm": 0.059, "abbe_number": 24, "onset_of_direct_absorption_at_1_per_μm_eV": 4.26, "onset_above_band_gap_eV": 0.45, "onset_of_direct_absorption_at_10_per_μm_eV": 4.64, "direct_absorption_at_589_nm_per_μm": 0, "efficiency_of_an_ideal_solar_cell_0.5_μm_thick_by_direct_absorption_percent": 0.0}, "ground_state": {"method": "r²SCAN", "program": "dft", "energy_above_hull_meV_per_atom": 0, "magnetic_order": "none"}, "notes_on_the_results": {"notes": ["Every transition is moved up by 1.13 eV, which makes the least direct gap 4.10 eV, as in HSE06. The band gap in HSE06 is 3.81 eV, and without phonons nothing is absorbed between the two.", "The transition across r²SCAN's least direct gap, at Γ, is weak: its Kane energy 2|p|²/m is 0.05 eV, as a mean over polarisations. Several states lie at each end, and the Kane energy is summed over those at one end. The first transition at that point whose mean Kane energy is 1 eV or more lies 0.70 eV higher.", "Some polarisation reaches 1 per μm at 4.14 eV, and at 4.44 eV all of them do, a spread of 0.30 eV. The first polarisation lies at 15° from a and the last nearly perpendicular to the ab plane, 88° apart.", "Up to 11 eV, the mean ε₂, smoothed by 0.1 eV, has peaks of 8.6 at 6.1 eV and 8.6 at 7.8 eV.", "Spin–orbit coupling, which is left out, narrows the least direct gap by 0.35 eV, and may move the onsets by as much.", "The remaining notes are on the crystal's structure and ground state.", "The ground state's band edges weren't searched for again with spin–orbit coupling, so its gap with that may be too wide.", "Without spin–orbit coupling, a wide gap in r²SCAN of an oxide of Bi is typically within about 10% of the measured edge of absorption."]}, "run_times": {"this_property": ["HSE06 single point with band energies (38 atoms, 30 k-points, bands at 8 k-points): 93 s on 32 vCPUs (AMD EPYC).", "r²SCAN single point with independent-particle optics (38 atoms, 40 k-points, 20-point k-mesh for the optics, 316 bands, k·p interpolation between the k-points): 91 s on 16 vCPUs (AMD EPYC).", "r²SCAN single point with independent-particle optics (38 atoms, 40 k-points, 1 k-point for the optics, 100 empty bands): 67 s on 16 vCPUs (AMD EPYC).", "Together these used 92 vCPU-minutes."]}}